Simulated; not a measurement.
{"formula": "CH6N5NaO3", "space_group": "C2/c", "property": "Bader charges", "method": {"name": "r²SCAN+rVV10, with Bader's analysis of the density", "program": "our DFT code", "known_error": "In our tests on over 100 crystals, our DFT code's and VASP's mean charges of an element differed by 0.01 e in the median, and by about 0.3 e at most, in perchlorates, where our DFT code's match a calculation with all the electrons."}, "notes": ["Sites are numbered by element in the order of the structure's list, and are given only where an element's atoms differ by 0.05 e or more.", "A Bader charge is not an oxidation state: in a salt it's usually smaller, and in an alloy it also counts how the atoms share the space.", "Our own script averages the atoms' charges, and gives any maximum of the density on a bond between two like atoms of a non-metal or metalloid to those atoms.", "The remaining notes are on the crystal's structure and ground state.", "The gap in r²SCAN+rVV10 is typically 20 to 30% too narrow, by our tests."], "structure": {"cell": {"a": 8.427, "b": 22.648, "c": 6.99, "beta": 114.66}, "sites": [["Na", "4a", 0, 0, 0], ["Na", "4e", 0, 0.168, 0.25], ["C", "8f", 0.0312, 0.3047, 0.5253], ["O", "8f", 0.0011, 0.106, 0.5145], ["O", "8f", 0.2076, 0.0023, 0.8545], ["O", "8f", 0.2272, 0.1713, 0.8707], ["N", "8f", 0.014, 0.2448, 0.5201], ["N", "8f", 0.045, 0.3976, 0.0275], ["N", "8f", 0.1055, 0.342, 0.049], ["N", "8f", 0.1237, 0.3935, 0.5571], ["N", "8f", 0.1768, 0.3367, 0.5923], ["H", "8f", 0.0987, 0.1216, 0.9644], ["H", "8f", 0.1003, 0.1201, 0.6392], ["H", "8f", 0.1008, 0.2307, 0.9789], ["H", "8f", 0.1169, 0.2237, 0.6359], ["H", "8f", 0.2015, 0.4677, 0.1023], ["H", "8f", 0.2319, 0.4641, 0.6131]], "relaxed_in": "r²SCAN+rVV10", "starting_structure": "a calculated one from the Materials Cloud three-dimensional crystals database, as copied in the data set Massive Atomic Diversity"}, "values": {"mean_charges_e": {"Na": 0.89, "C": 1.56, "O": -1.08, "N": -0.52, "H": 0.57}, "charges_of_unlike_sites_e": {"O1": -1.25, "O2": -1.28, "O3": -0.72, "N1": -1.27, "N2": -0.13, "N3": -0.28, "N4": -0.14, "N5": -0.76, "H1": 0.61, "H2": 0.61, "H3": 0.46, "H4": 0.48, "H5": 0.61, "H6": 0.62}, "mean_basin_volumes_Å3": {"Na": 8.3, "C": 5.5, "O": 17.8, "N": 13.4, "H": 2.3}}, "ground_state": {"method": "r²SCAN+rVV10", "program": "our DFT code", "energy_above_hull_meV_per_atom": 246, "magnetic_order": "none"}, "notes_on_the_results": {"notes": ["The basins leave out 2% of the cell, where the density is under 0.001 electrons per bohr³."]}, "run_times": {"this_property": ["Our DFT code, r²SCAN+rVV10 single point with Bader charges (64 atoms, 72 k-points): 39 s on 16 vCPUs (AMD EPYC)."]}}